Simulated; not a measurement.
{"formula": "Sr2VO4", "space_group": "Pna2_1", "property": "surface energy and band edges", "of": {"face": "(0 0 1)", "terminations": ["SrO, with O at 0.71 Å beneath it as cut", "Sr, with O at 0.09 Å beneath it as cut"]}, "method": {"name": "r²SCAN+U (U = 1 eV on V) on a slab, with HSE06 for the band edges that are marked so", "program": "dft"}, "notes": ["The cut breaks 19.6 Sr–O (2.46 to 2.60 Å) bonds per nm², for the two new faces together.", "The slab's two sides differ, so its energy and stress are their means, and any pair of numbers is in the order of the terminations.", "The slab is bare and stoichiometric. A learned potential (PET-OMat) chose its cut and starting positions, from which r²SCAN+U relaxed it, with its middle held.", "The remaining notes are on the crystal's structure and ground state.", "A crystal with this formula and space group has been made, but this one began from another, predicted structure, and needn't have the same arrangement of atoms.", "r²SCAN+U can choose the wrong magnetic order, or give one to a crystal that really has none.", "A U can give moments to a compound with one d electron that really has none, as it does the metal SrVO₃, and VO₂, whose ions really pair."], "caution": "Some of these results are doubtful; see the notes after them.", "structure": {"cell": {"a": 14.03, "b": 5.805, "c": 10.136}, "sites": [["Sr", "4a", 0.0494, 0.2311, 0], ["Sr", "4a", 0.1205, 0.1903, 0.357], ["Sr", "4a", 0.1302, 0.7291, 0.778], ["Sr", "4a", 0.205, 0.6918, 0.1333], ["V", "4a", 0.0283, 0.2755, 0.6471], ["V", "4a", 0.2227, 0.6973, 0.4886], ["O", "4a", 0.012, 0.0647, 0.7693], ["O", "4a", 0.0274, 0.4694, 0.2173], ["O", "4a", 0.046, 0.7836, 0.0046], ["O", "4a", 0.1222, 0.8639, 0.5362], ["O", "4a", 0.1385, 0.3852, 0.5846], ["O", "4a", 0.1992, 0.1398, 0.1315], ["O", "4a", 0.209, 0.4501, 0.9251], ["O", "4a", 0.2426, 0.5073, 0.3536]], "relaxed_in": "r²SCAN+U (U = 1 eV on V)", "starting_structure": "a calculated one from the Open Quantum Materials Database", "slab": {"atoms": 168, "thickness_A": 30.4, "surface_cell": {"a": 5.81, "b": 14.03, "gamma": 90.0}}}, "values": {"mean_surface_energy_J_per_m2": null, "ionisation_energy_eV": null, "electron_affinity_eV": null}, "ground_state": {"method": "r²SCAN+U", "program": "dft", "energy_above_hull_meV_per_atom": 8, "magnetic_order": "antiferromagnetic"}, "notes_on_the_results": {"notes": ["Those differ slightly, which adds to the error of any difference between the runs, and can by itself fail a check.", "The slab, or the cell that it's set against, may not have kept the crystal's state of spins and orbitals, since the slab has under a quarter of that cell's gap. So its figures are unreliable, and none is given as a value.", "In the slab's middle, the orbitals that have a U started from the crystal's own filling. Near its faces they went on from a thinner slab's, which had started from that too. The free atoms were slightly shaken. Some or all of the outer V ions ended in another filling than the crystal's. The outer ions' other fillings weren't searched, and one may lie lower.", "The remaining notes are on the crystal's structure and ground state.", "Another structure of this formula, a measured one (COD 1008477) in space group I4/mmm, lies 8 meV per atom below the crystal."], "on_the_method": {"known_error": "None applies, since it gives no value."}}, "run_times": {"this_property": ["The learned potential PET-OMat, first guess at the structure, which DFT may not use (56 atoms): 17 s on 4 vCPUs (AMD EPYC).", "The learned potential PET-OMat, screening and relaxations of candidate slabs, 7 runs: from 9 s (at most 96 atoms) to 15 min (at most 200 atoms, 11 faces) on 16 vCPUs (AMD EPYC), summing to 26 min.", "r²SCAN+U single point, 3 runs (168 atoms, spin-polarised, cell with vacuum): from 42 min to 72 min (both of those: 8 k-points) on 32 vCPUs, summing to 3.0 h.", "r²SCAN+U single point, 21 runs (spin-polarised): from 52 s (56 atoms, 24 k-points) to 18 min (112 atoms, 8 k-points, cell with vacuum) on 16 vCPUs (Intel Xeon), summing to 2.4 h.", "r²SCAN+U single point, 10 runs (spin-polarised, cell with vacuum): from 7.9 min (112 atoms, 40 k-points) to 69 min (168 atoms, 40 k-points) on 32 vCPUs, summing to 6.2 h.", "r²SCAN+U relaxation in a fixed cell, 12 runs (spin-polarised): from 1.8 min (56 atoms, 16 k-points, 6 steps) to 95 min (168 atoms, 8 k-points, cell with vacuum, 21 steps) on 16 vCPUs, summing to 4.6 h.", "r²SCAN+U relaxation in a fixed cell, 4 runs (spin-polarised): from 8.9 min (56 atoms, 320 k-points, 7 steps) to 65 min (168 atoms, 21 k-points, cell with vacuum, 9 steps) on 32 vCPUs, summing to 2.4 h.", "r²SCAN+U single point with band energies, 3 runs (spin-polarised): from 28 s (56 atoms, 8 k-points, bands at 1 k-point) to 31 min (168 atoms, 10 k-points, bands at 22 k-points, cell with vacuum) on 16 vCPUs (Intel Xeon), summing to 46 min.", "r²SCAN+U single point with band energies (168 atoms, 40 k-points, bands at 22 k-points, spin-polarised, cell with vacuum): 43 min on 32 vCPUs (Intel Xeon).", "HSE06 single point with band energies (56 atoms, 8 k-points, bands at 2 k-points, spin-polarised): 3.5 min on 32 vCPUs (Intel Xeon).", "HSE06 single point (56 atoms, 6 k-points, spin-polarised, cell with vacuum): 77 min on 16 vCPUs (Intel Xeon).", "HSE06 single point, 2 runs (112 atoms, spin-polarised, cell with vacuum): 4.3 h (6 k-points) and 7.8 h (8 k-points) on 32 vCPUs.", "HSE06 single point, with its SCF unconverged (112 atoms, 8 k-points, spin-polarised, cell with vacuum): 33 min on 32 vCPUs (AMD EPYC).", "r²SCAN+U single point, with its SCF unconverged (168 atoms, 8 k-points, spin-polarised, cell with vacuum): 93 min on 32 vCPUs (Intel Xeon).", "r²SCAN+U single point, out of memory, 2 runs (168 atoms, spin-polarised, cell with vacuum): 10 s (8 k-points) and 72 s (40 k-points) on 32 vCPUs.", "Together these used 1005 vCPU-hours.", "These runs were for 7 cuts of its faces together."]}}